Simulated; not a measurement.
{"formula": "Sc2Al", "space_group": "P6_3/mmc", "property": "relaxed structure and ground state", "method": {"name": "revPBE+D3", "program": "dft", "in_general": "The crystal is relaxed with density functional theory in a plane-wave PAW code, using revPBE+D3, with spin. That is revPBE, a GGA functional, with the D3(BJ) correction for dispersion forces. DFT starts from a learned potential's guess (PET-MAD or PET-OMat) where that lies near the starting structure, and from the starting structure too where the guess goes far. A few collinear magnetic orders are tried wherever a moment survives, and the relaxation keeps the starting symmetry unless such an order lowers it. All this is at 0 K, for perfectly ordered crystals, without zero-point energy, spin–orbit coupling or a Hubbard U."}, "structure": {"cell": {"a": 4.811, "c": 6.026}, "sites": [["Sc", "2a", 0, 0, 0], ["Sc", "2c", "1/3", "2/3", 0.25], ["Al", "2d", "1/3", "2/3", 0.75]], "relaxed_in": "revPBE+D3", "starting_structure": "a calculated one from the Materials Project", "before_relaxation": {"space_group": "P6_3/mmc", "cell": {"a": 4.893, "c": 6.161}, "sites": [["Sc", "2a", 0, 0, 0], ["Sc", "2c", "1/3", "2/3", 0.25], ["Al", "2d", "1/3", "2/3", 0.75]]}}, "values": {"volume_Å3_per_atom": 20.14, "density_g_per_cm3": 3.21, "formation_energy_eV_per_atom": -0.361, "band_gap_eV": 0.0, "magnetic_order": "none"}, "notes_on_the_results": {"notes": ["Relaxed Sc₂Al: space group P6_3/mmc, 6 atoms in the primitive cell, 20.14 Å³ per atom, 3.21 g/cm³", "Neighbours: Sc1 has 8 Sc (2 at 3.01 and 6 at 3.16 Å) and 6 Al at 3.16 Å. Sc2 has 5 Al (3 at 2.78 and 2 at 3.01 Å) and 6 Sc at 3.16 Å. Al has 11 Sc (3 at 2.78, 2 at 3.01 and 6 at 3.16 Å).", "Formation energy: −0.361 eV per atom, from hcp Sc (space group P6_3/mmc) and fcc Al (space group Fm-3m).", "Magnetism: no moments. No lower state came from starting with parallel or opposed spins. The first, coarse run had moments, which died in the relaxation.", "Band gap (revPBE+D3): none, so it is a metal. The density of states at the Fermi level, averaged over about 0.1 eV, is 1.32 per eV per atom."]}, "run_times": {"this_calculation": ["revPBE+D3 single point, 16 runs: from 4 s (6 atoms, 384 k-points, spin-polarised, light settings) to 19 s (12 atoms, 192 k-points, spin-polarised, light settings) on 4 vCPUs (AMD EPYC), summing to 2.3 min.", "revPBE+D3 relaxation, 2 runs (6 atoms, 384 k-points, spin-polarised, 6 steps): 17 to 18 s each on 4 vCPUs (AMD EPYC).", "revPBE+D3 single point with band energies (6 atoms, 448 k-points, bands at 162 k-points): 12 s on 4 vCPUs (AMD EPYC).", "s-dftd3, D3 dispersion energies at several volumes (6 atoms): 1 s on 4 vCPUs (AMD EPYC).", "Together these used 12 vCPU-minutes."]}}